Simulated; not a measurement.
{"material": "amorphous Si₉₃Sr₇ oxynitride with 90% N", "family": "silicate glasses and oxynitrides", "design": {"base": "Si", "second": "Sr", "second_percent": 7, "third": null, "third_percent": 0, "fourth": null, "fourth_percent": 0, "nitrogen": 90}, "nominal_atomic_percent": {"N": 51.39, "O": 5.71, "Si": 39.9, "Sr": 3.0}, "method": "One cell of this glass, which learned potentials quenched from the melt and DFT then relaxed. One cell's values scatter about the glass's. Springs kept the hot anions from pairing. So fast a quench leaves more disorder than a real glass has, and the composition may really crystallise or unmix. VASP then calculated the cells in r²SCAN+rVV10 at one k-point, without spin. A cell counts as relaxed if no force is over 0.15 eV/Å. A learned potential proposes how the ions follow a strain or a field, and directions in which it slides are pinned. That can leave one cell's modulus a fifth too high. The moduli are Voigt's averages, an upper bound. Neighbours are counted within 1.32 times the cation's usual distance to its three nearest anions, and their means are over the cations. The mean bond length averages each kind of bond's median. The formation energy is from the elements' crystals and molecules, whose runs had their own cutoff and k-meshes, with no correction. The electrons' responses are plain r²SCAN's. The spectrum is of independent electrons on a finer mesh, with the empty bands raised by HSE06's shift. Tauc's line is fitted where α is 30,000 to 200,000 per cm, and no gap is given where it ends well below the cells' lowest transitions. The index is at 633 nm, from ε∞ in a finite field, with that spectrum's dispersion.", "check_against_measurements": {"summary": "Against measurements on dense films and bulk glasses of oxides and oxynitrides, this method's mean error, and its root-mean-square error in a change, were: density 1% low and 5% (45 cases); Young's modulus 18% low and 21% (29 cases); index 1% high and 3% (34 cases); dielectric constant κ 3% low and 37% (76 cases); Tauc gap 13% low and 23% (31 cases, and 1 with no value). Over amorphous materials of all sorts, they were 1% high and 2% for 50 bond lengths, and 1% high and 13% for 53 coordination numbers. No formation energy or thermal conductivity was compared.", "properties": {"density": {"bar": "met", "least_change_taken_as_resolved": "12%"}, "Young's modulus": {"bar": "missed, with an error in a change of 21% (23% among films), against a bar of 11% and 64% for predicting no change", "least_change_taken_as_resolved": "26%"}, "refractive index": {"bar": "missed, with an error in a change of 4.1% among films, against a bar of 3.5% and 19% for predicting no change", "least_change_taken_as_resolved": "7%"}, "dielectric constant κ": {"bar": "missed, with an error in a change of 37% (45% among films), against a bar of 15% and 90% for predicting no change", "least_change_taken_as_resolved": "45%"}, "Tauc gap": {"bar": "missed, with an error in a change of 23%, against a bar of 9% and 39% for predicting no change", "least_change_taken_as_resolved": "26%"}, "mean bond length": {"bar": "missed, with an error in a change of 2.7% among films, against a bar of 2% and 22% for predicting no change", "least_change_taken_as_resolved": "4%"}, "mean coordination number": {"bar": "missed, with an error in a change of 13% (15% among films), against a bar of 10% and 69% for predicting no change", "least_change_taken_as_resolved": "17%"}}}, "atoms_in_the_cell": {"N": 50, "O": 6, "Si": 39, "Sr": 3}, "density_g_per_cm3": 3.222, "youngs_modulus_gpa": 222.987, "mean_coordination": 4.381, "mean_bond_length_angstrom": 1.882, "formation_energy_ev_per_atom": -1.288, "static_dielectric_constant": 9.453, "refractive_index": 2.009, "tauc_gap_ev": 4.401, "bulk_modulus_gpa": 143.397, "shear_modulus_gpa": 89.854, "electronic_dielectric_constant": 3.924, "hse06_gap_between_levels_at_gamma_ev": 4.359, "failures": [], "structure_from_the_learned_potential": {"cubic_cell_side_angstrom": 10.374, "positions_angstrom": {"N": [[4.084, 0.829, 4.092], [10.082, 2.715, 7.515], [5.845, 7.7, 1.231], [2.27, 1.94, 7.616], [9.886, 4.718, 1.586], [2.044, 5.964, 5.827], [5.281, 1.267, 7.846], [1.638, 5.819, 3.027], [6.936, 6.884, 3.724], [9.084, 4.22, 9.396], [4.475, 7.464, 5.31], [9.535, 7.499, 2.467], [8.441, 8.699, 7.859], [3.618, 5.71, 7.58], [2.028, 9.384, 3.269], [3.166, 8.328, 0.469], [0.813, 6.304, 0.364], [8.214, 4.361, 6.3], [2.85, 9.777, 6.063], [4.881, 10.344, 1.277], [3.153, 3.562, 3.85], [4.023, 6.037, 10.01], [5.775, 2.488, 2.779], [9.852, 10.304, 2.186], [1.568, 1.345, 4.981], [8.038, 3.989, 3.641], [2.734, 3.902, 1.117], [3.593, 0.179, 9.288], [5.439, 5.166, 5.602], [7.938, 0.645, 6.592], [1.906, 7.326, 8.531], [7.159, 0.171, 1.816], [5.873, 9.739, 6.022], [0.395, 3.951, 4.809], [8.556, 2.465, 1.329], [8.819, 0.968, 9.192], [9.673, 6.164, 4.668], [4.4, 5.97, 2.367], [1.693, 4.468, 8.917], [4.065, 3.086, 9.284], [6.463, 3.884, 8.109], [4.561, 8.4, 7.976], [6.105, 2.538, 5.413], [0.699, 8.928, 0.613], [8.248, 8.699, 0.267], [7.116, 5.16, 1.317], [0.592, 2.683, 10.22], [0.287, 0.07, 7.189], [2.194, 0.796, 1.143], [6.432, 9.749, 9.503]], "O": [[6.208, 2.162, 0.066], [0.005, 5.534, 7.427], [8.163, 1.406, 3.825], [0.968, 2.503, 2.629], [8.539, 8.702, 4.953], [7.002, 7.352, 6.368]], "Si": [[7.079, 2.61, 3.92], [6.573, 9.259, 0.763], [5.046, 9.936, 8.65], [8.323, 4.14, 1.905], [7.597, 9.03, 6.403], [1.182, 10.005, 1.98], [4.457, 2.386, 3.907], [6.486, 4.032, 6.448], [1.67, 0.681, 6.565], [2.618, 0.079, 4.384], [3.829, 5.946, 5.942], [3.646, 1.658, 8.481], [9.12, 4.508, 4.84], [9.536, 8.807, 1.324], [9.357, 1.063, 7.483], [9.17, 2.396, 10.097], [4.317, 8.878, 6.32], [6.237, 6.227, 2.217], [8.655, 7.371, 3.948], [3.404, 10.116, 0.541], [1.12, 2.841, 8.475], [0.959, 5.575, 4.582], [1.466, 2.795, 4.163], [8.141, 9.669, 9.185], [6.314, 1.023, 6.393], [3.653, 7.059, 8.593], [1.747, 5.74, 7.624], [5.902, 1.325, 1.458], [8.584, 0.992, 2.293], [0.19, 4.698, 10.315], [3.061, 4.838, 2.59], [6.079, 6.709, 5.227], [0.255, 6.189, 1.998], [4.234, 7.082, 1.001], [1.718, 2.431, 1.196], [5.73, 2.759, 9.023], [1.582, 7.731, 10.203], [9.32, 4.245, 7.646], [3.254, 4.447, 9.904]], "Sr": [[7.271, 6.33, 9.377], [5.342, 9.222, 3.453], [0.232, 8.171, 6.572]]}}, "structure_relaxed_by_dft": {"cubic_cell_side_angstrom": 10.355, "positions_angstrom": {"N": [[4.07, 0.824, 4.084], [10.066, 2.713, 7.488], [5.829, 7.69, 1.238], [2.276, 1.958, 7.587], [9.864, 4.716, 1.582], [2.037, 5.951, 5.824], [5.285, 1.276, 7.832], [1.64, 5.815, 3.025], [6.929, 6.88, 3.71], [9.076, 4.205, 9.379], [4.461, 7.447, 5.294], [9.522, 7.486, 2.457], [8.439, 8.673, 7.842], [3.616, 5.687, 7.568], [2.037, 9.349, 3.263], [3.162, 8.315, 0.461], [0.828, 6.29, 0.367], [8.197, 4.363, 6.293], [2.84, 9.755, 6.058], [4.886, 10.318, 1.253], [3.136, 3.556, 3.859], [4.007, 6.022, 9.996], [5.754, 2.488, 2.779], [9.845, 10.29, 2.179], [1.549, 1.334, 4.978], [8.007, 4.003, 3.636], [2.722, 3.893, 1.121], [3.58, 0.169, 9.244], [5.428, 5.158, 5.593], [7.923, 0.635, 6.58], [1.901, 7.314, 8.506], [7.143, 0.164, 1.847], [5.858, 9.721, 6.009], [0.388, 3.944, 4.797], [8.541, 2.456, 1.339], [8.797, 0.967, 9.168], [9.656, 6.159, 4.657], [4.394, 5.955, 2.362], [1.692, 4.456, 8.913], [4.065, 3.078, 9.273], [6.457, 3.888, 8.103], [4.558, 8.369, 7.957], [6.088, 2.537, 5.408], [0.703, 8.916, 0.606], [8.231, 8.692, 0.273], [7.099, 5.147, 1.291], [0.587, 2.66, 10.205], [0.289, 0.069, 7.194], [2.21, 0.797, 1.15], [6.418, 9.711, 9.474]], "O": [[6.212, 2.149, 0.069], [0.005, 5.532, 7.42], [8.15, 1.42, 3.838], [0.956, 2.486, 2.629], [8.54, 8.694, 4.939], [6.992, 7.339, 6.356]], "Si": [[7.06, 2.621, 3.923], [6.552, 9.255, 0.765], [5.043, 9.915, 8.612], [8.302, 4.133, 1.899], [7.593, 9.019, 6.384], [1.191, 9.988, 1.977], [4.44, 2.382, 3.908], [6.472, 4.031, 6.44], [1.667, 0.675, 6.564], [2.601, 0.078, 4.381], [3.819, 5.93, 5.929], [3.644, 1.659, 8.458], [9.1, 4.507, 4.831], [9.524, 8.791, 1.318], [9.344, 1.068, 7.467], [9.145, 2.385, 10.086], [4.304, 8.851, 6.305], [6.23, 6.214, 2.204], [8.641, 7.363, 3.935], [3.404, 10.098, 0.518], [1.116, 2.832, 8.465], [0.96, 5.564, 4.575], [1.458, 2.787, 4.16], [8.126, 9.648, 9.166], [6.303, 1.022, 6.375], [3.647, 7.038, 8.576], [1.74, 5.726, 7.614], [5.898, 1.324, 1.466], [8.573, 0.99, 2.309], [0.193, 4.692, 10.299], [3.051, 4.828, 2.595], [6.069, 6.698, 5.211], [0.261, 6.181, 1.998], [4.223, 7.065, 0.996], [1.711, 2.422, 1.198], [5.729, 2.756, 9.015], [1.579, 7.719, 10.174], [9.297, 4.241, 7.635], [3.251, 4.434, 9.89]], "Sr": [[7.251, 6.361, 9.306], [5.251, 9.169, 3.426], [0.238, 8.146, 6.56]]}}, "run_times": ["melt and quench on the learned potential PET-MAD-S 1.6 (with VASP's single points, to correct its pressure), 6 runs (98 to 100 atoms): 5,324 to 6,811 s each on 4 vCPUs (AMD EPYC, Intel Xeon).", "r²SCAN+rVV10 relaxation in VASP, 6 runs (98 to 100 atoms): 162 to 477 s each on 16 vCPUs (AMD EPYC, Intel Xeon).", "r²SCAN response to a field in VASP, 4 runs (98 to 100 atoms): 480 to 808 s each on 16 vCPUs (AMD EPYC, Intel Xeon).", "r²SCAN+rVV10 force constants in VASP, 4 runs (98 to 100 atoms): 355 to 902 s each on 16 vCPUs (AMD EPYC, Intel Xeon).", "r²SCAN+rVV10 elastic constants in VASP, 6 runs (98 to 100 atoms): 506 to 709 s each on 16 vCPUs (AMD EPYC, Intel Xeon).", "HSE06 levels in VASP, 4 runs (98 to 100 atoms): 111 to 177 s each on 16 vCPUs (AMD EPYC, Intel Xeon).", "r²SCAN optical spectrum in VASP, 4 runs (98 to 100 atoms): 295 to 484 s each on 16 vCPUs (AMD EPYC, Intel Xeon)."]}